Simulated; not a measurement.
{"formula": "EuB4O7", "space_group": "Pmn2_1", "property": "effective masses", "method": {"name": "r²SCAN without spin–orbit coupling or phonons, as the bare bands' conductivity masses, averaged over each edge's carriers at 300 K", "program": "The DFT code and BoltzTraP2 26.3.1", "known_error": "We have no test on magnets or on bands as narrow as its holes', whose masses depend strongly on the functional, and whose real carriers often hop as small polarons."}, "notes": ["A carrier's mass is the harmonic mean over directions.", "The distance to the next band is the least at one k-point, among the states within 0.1 eV of the edge.", "A density-of-states mass is that of one band with both spins which would hold as many carriers.", "Spin–orbit coupling on its heavy atoms can change the masses markedly.", "The moments are held in their order, which a real crystal may have lost at 300 K. Another order, even of nearly the same energy, can halve or double a heavy mass.", "Values are capped at 50 mₑ. A heavier mass is only rough, and the interpolation's noise can make it far too light.", "r²SCAN puts europium's filled 4f states too high, so the holes here may be theirs where a real crystal's aren't.", "The remaining notes are on the crystal's structure and ground state.", "r²SCAN can make the volume of a compound of divalent Eu 5% too small.", "r²SCAN puts europium's filled 4f states too high, so the real gap may be much wider than r²SCAN's.", "r²SCAN can choose the wrong magnetic order, or give one to a crystal that really has none."], "caution": "Some of these results are doubtful; see the notes after them.", "values": {"electron_mass_mₑ": 1.5, "electron_masses_by_direction_mₑ": {"along a": 1.2, "along c": 1.4, "along b": 2.6}, "electron_density_of_states_mass_mₑ": 0.97, "effective_density_of_conduction_states_at_300_K_per_cm3": 2.4e+19, "conduction_bottom_at": "Γ", "distance_to_the_next_conduction_band_of_its_spin_eV": 0.34, "distance_to_the_conduction_bottom_of_the_other_spin_eV": 0.87, "hole_mass_mₑ": "over 50", "hole_masses_by_direction_mₑ": {"along c": "over 50", "along b": "over 50", "along a": "over 50"}, "hole_density_of_states_mass_mₑ": "over 50", "valence_top_at": "Γ", "distance_to_the_next_valence_band_of_its_spin_eV": 0.0, "distance_to_the_valence_top_of_the_other_spin_eV": "over 3"}, "structure": {"cell": {"a": 10.723, "b": 4.43, "c": 4.237}, "sites": [["Eu", "2a", 0, 0.2101, 0], ["B", "4b", 0.1216, 0.6739, 0.4721], ["B", "4b", 0.2489, 0.822, 0.9969], ["O", "2a", 0, 0.7723, 0.5786], ["O", "4b", 0.1355, 0.7264, 0.1361], ["O", "4b", 0.1415, 0.3572, 0.544], ["O", "4b", 0.2222, 0.8681, 0.64]], "relaxed_in": "r²SCAN", "starting_structure": "a measured one from the Crystallography Open Database"}, "ground_state": {"method": "r²SCAN", "program": "dft", "energy_above_hull_meV_per_atom": 0, "magnetic_order": "ferromagnetic", "kind_of_order_is_decided_in_this_method": false}, "notes_on_the_results": {"notes": ["Holes, whose edge lies at Γ: 290 mₑ along c, 320 along b and 1100 along a, with a harmonic mean of 400. Their density-of-states mass, that of one band with both spins which would hold as many carriers as all their valleys do, is 55 mₑ. At the edge's own wavevector, the next band of its spin lies 0.01 eV lower. Among the states within 0.1 eV of the edge, that vertical distance falls to zero. The other spin's edge lies about 4.90 eV lower.", "The gap of these bands, 2.42 eV, is well under HSE06's, 4.83, so their edges may be other states than the real ones, or have other shapes.", "The remaining notes are on the crystal's structure and ground state.", "Going by its formulas, the lowest mixture of competing phases holds more trivalent Eu than the crystal does. r²SCAN binds that ion too weakly, and so puts the crystal too low against that mixture.", "The magnetic order is undecided, since the lowest states are too close to rank with confidence.", "The gap depends on the order: in r²SCAN and on the same k-points, another state, with opposed spins and no net moment, has a gap that is 0.21 eV wider."]}, "run_times": {"this_property": ["r²SCAN single point with band energies, 6 runs (24 atoms, 196 k-points, spin-polarised): from 27 s (bands at 56 k-points) to 1.9 min (bands at 320 k-points) on 16 vCPUs, summing to 5.7 min.", "BoltzTraP2, band interpolation and Boltzmann transport (24 atoms, 16 bands, 319 irreducible k-points): 22 s on 4 vCPUs (Intel Xeon).", "Together these used 92 vCPU-minutes."]}}